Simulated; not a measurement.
{"formula": "RbCdMnBr5", "space_group": "C2/c", "property": "Bader charges", "method": {"name": "r²SCAN+U+rVV10 (U = 1.7 eV on Mn), with Bader's analysis of the density", "program": "our DFT code", "known_error": "In our tests on over 100 crystals, our DFT code's and VASP's mean charges of an element differed by 0.01 e in the median, and by about 0.3 e at most, in perchlorates, where our DFT code's match a calculation with all the electrons."}, "notes": ["Sites are numbered by element in the order of the structure's list, and are given only where an element's atoms differ by 0.05 e or more.", "A Bader charge is not an oxidation state: in a salt it's usually smaller, and in an alloy it also counts how the atoms share the space.", "Our own script averages the atoms' charges, and gives any maximum of the density on a bond between two like atoms of a non-metal or metalloid to those atoms.", "The remaining notes are on the crystal's structure and ground state.", "In our tests on five chlorides and bromides, the gap in r²SCAN with a U was up to 1.5 eV too narrow.", "r²SCAN+U+rVV10 can choose the wrong magnetic order, or give one to a crystal that really has none."], "values": {"mean_charges_e": {"Rb": 0.86, "Cd": 1.1, "Mn": 1.31, "Br": -0.66}, "charges_of_unlike_sites_e": {"Br1": -0.57, "Br2": -0.67, "Br3": -0.69}, "mean_basin_volumes_Å3": {"Rb": 28.9, "Cd": 17.4, "Mn": 15.2, "Br": 40.1}}, "structure": {"cell": {"a": 9.227, "b": 12.519, "c": 9.769, "beta": 111.11}, "sites": [["Rb", "4e", 0, 0.3525, 0.25], ["Cd", "4a", 0, 0, 0], ["Mn", "4e", 0, 0.685, 0.25], ["Br", "4e", 0, 0.0821, 0.25], ["Br", "8f", 0.1205, 0.2025, 0.6079], ["Br", "8f", 0.1871, 0.4278, 0.9516]], "relaxed_in": "r²SCAN+U+rVV10 (U = 1.7 eV on Mn)", "starting_structure": "a calculated one from the Alexandria database"}, "ground_state": {"method": "r²SCAN+U+rVV10", "program": "our DFT code", "energy_above_hull_meV_per_atom": 60, "magnetic_order": "antiferromagnetic"}, "run_times": {"this_property": ["Our DFT code, r²SCAN+U+rVV10 single point with Bader charges (32 atoms, 48 k-points, spin-polarised): 58 s on 16 vCPUs (AMD EPYC)."]}}